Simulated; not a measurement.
{"formula": "CuZnNiF6", "space_group": "P4_2nm", "property": "magnetic ordering temperature, exchange couplings and magnons", "method": {"name": "r²SCAN+U (U = 3 eV on Cu and 2.4 eV on Ni) fit to collinear orders' energies, with a classical Monte Carlo", "program": "The DFT code and UppASD 6.0.2", "known_error": "On oxides and fluorides with a U it was mostly too low, and came within a quarter of the measured ordering temperature for 7 of 9 in our first test but only 1 of 11 in a second, where it gave 0.1 to 2 times the measured one, and it was far too high for a ferromagnetic iodide."}, "notes": ["These values belong to the calculated collinear order, which may well not be the real one, and another order would have others.", "The couplings are from the energies of collinear orders, with the relaxed crystal held. 21 runs were made, in cells of up to 36 atoms. The k-meshes have 24 to 75 points.", "The Curie–Weiss temperature is much rougher than an ordering temperature, and can have the wrong sign where couplings compete.", "With a U the couplings and magnons may still be too strong. Classical spins order too low, which can hide that in the temperature.", "The remaining notes are on the crystal's structure and ground state.", "In our tests on five chlorides and bromides, the gap in r²SCAN with a U was up to 1.5 eV too narrow. We have tested no fluoride, whose gap may be several eV too narrow.", "r²SCAN+U can choose the wrong magnetic order, or give one to a crystal that really has none.", "Where Cu is beyond divalent, the gap and the moments can be false: r²SCAN with a U gave both to LaCuO₃, whose films are paramagnetic metals (Wang et al., arXiv:2504.07369, 2025)."], "caution": "Some of these results are doubtful; see the notes after them.", "values": {"curie_temperature_K": null}, "structure": {"cell": {"a": 4.615, "c": 9.513}, "sites": [["Cu", "2a", 0, 0, 0], ["Zn", "2a", 0, 0, 0.3316], ["Ni", "2a", 0, 0, 0.6665], ["F", "4c", 0.1976, 0.1976, 0.829], ["F", "4c", 0.2041, 0.2041, 0.5005], ["F", "4c", 0.1996, 0.1996, 0.1679]], "relaxed_in": "r²SCAN+U (U = 3 eV on Cu and 2.4 eV on Ni)", "starting_structure": "a calculated one from the Alexandria database"}, "ground_state": {"method": "r²SCAN+U", "program": "dft", "energy_above_hull_meV_per_atom": 14, "magnetic_order": "ferrimagnetic", "kind_of_order_is_decided_in_this_method": false}, "notes_on_the_results": {"notes": ["Without a U, this fit gave KCuF₃ five times its measured temperature, so with spins on Cu none of the figures below is given as a value.", "They are fitted to E = −Σ J e·e over pairs of unit vectors, so a positive J favours parallel spins. There are 14 couplings, out to 7.3 Å, which take in those of longer bonds. Of the couplings, 1 is too small to tell from none, and taken as none. The fit has no separate term for 2 bonds within that reach. The fit misses the energies by 0.00 meV per spin, where those energies span 9.9 meV per spin. The spins are Cu 1.0 and Ni 2.0 μB, by the orders' net moments.", "The chief couplings in meV, each with the first atom's number of such neighbours and how their spins lie: Cu–Ni +0.73 (1 at 3.17 Å, opposed), −3.62 (2 at 3.63 Å, opposed), −1.25 (2 at 3.63 Å, opposed), −0.16 (4 at 5.60 Å, opposed), −0.01 (2 at 7.26 Å, opposed); Cu–Cu −0.04 (4 at 4.61 Å, parallel), +0.01 (8 at 5.77 Å, parallel), −0.51 (2 at 6.53 Å, parallel); Ni–Ni −0.02 (4 at 4.61 Å, parallel), +0.02 (8 at 5.77 Å, parallel), −0.46 (2 at 6.53 Å, parallel).", "All of one atom's couplings add up to: Cu +8.56, Ni +8.81 meV. In such a sum each counts as positive where it favours this order. In the model, parallel spins lie 9.7 meV per spin above this order, with the structure held.", "In the model this order is stable against every small turn, so no spiral, canting or other order lies lower.", "In a classical Monte Carlo (UppASD) it orders at 10.0 K, against 34 K in mean field. In one direction its order has next to no stiffness, since its layers or chains are hardly coupled or since couplings cancel, and a lone layer or chain of such spins never quite orders. So the Monte Carlo's figure is only an estimate: the temperature at which the order spreads across the finite sample that was simulated, or across one of its layers. Whether and where the real crystal orders would depend on its anisotropy and on quantum fluctuations, which are left out. The Curie–Weiss temperature is −33 K. In a ferrimagnet the Curie–Weiss temperature describes only the susceptibility far above the transition, and says little about the transition itself.", "Magnons, by UppASD's linear spin-wave theory without anisotropy: their band is 19 meV wide, and the stiffness D of ħω = Dq² is 17 meV Å², the geometric mean of three principal values that run from 0.91 to 75. That is an exchange stiffness A of 0.07 pJ/m.", "With the same couplings, quantum spins that all had one S would have mean-field and Curie–Weiss temperatures (S + 1)/S times as large as these classical ones. But the model's moments differ in size, and if the real spins do too, no such factor holds.", "The remaining notes are on the crystal's structure and ground state.", "The magnetic order is undecided, since the lowest states are too close to rank with confidence."]}, "run_times": {"this_property": ["r²SCAN+U single point, 14 runs (spin-polarised): from 25 s (18 atoms, 75 k-points) to 87 s (36 atoms, 24 k-points) on 4 vCPUs (AMD EPYC), summing to 13 min.", "r²SCAN+U single point, 7 runs (36 atoms, spin-polarised): from 21 s (32 k-points) to 41 s (24 k-points) on 16 vCPUs (AMD EPYC), summing to 3.3 min.", "UppASD, classical Heisenberg Monte Carlo temperature scan with the model's ground state and spin waves (4 spins and 50 couplings per cell, supercells of some thousands of spins): 38 s on 16 vCPUs (AMD EPYC).", "Together these used 1.9 vCPU-hours."]}}